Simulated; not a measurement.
{"material": "ZrO2 with Ca on 3.12% of the cation sites and compensating vacancies on 1.56% of the O sites, as a (111) film at +2% biaxial strain", "wanted": "its permittivity, stiffness and piezoelectric constants", "series": ["Fluorite oxides with 1 Ca on cation sites and 1 anion vacancy, in a cell of 32 formula units, as a (111) film at +2% strain: the host changes", "ZrO2 with 1 X on cation sites and 1 anion vacancy, in a cell of 32 formula units, as a (111) film at +2% strain: the element X changes", "ZrO2 with 1 Ca on cation sites and 1 anion vacancy, in a cell of 32 formula units, as a (111) film: the strain changes", "ZrO2 with n Ca on cation sites and n anion vacancies, in a cell of 32 formula units, as a (111) film at +2% strain: the number n changes"], "method": "Plane-wave PAW DFT in our DFT code, at 0 K, in a neutral periodic cell of 32 formula units, Zr31CaO63, with a smooth cutoff centred at 570 eV (510 in HSE06). Structures were searched with the learned potential PET-MAD, and relaxed on the forces of r²SCAN+rVV10. The cations are in one fixed quasi-random arrangement. Vacancies and guest anions are on the lowest sites that a search of each stress-free phase found. The search for the tetragonal phase leans against forms in which Hf and Zr lose their eighth bond, so such a form can lie lower. The film is a bulk cell with no surfaces, whose plane is held at this strain from the same composition's stress-free polar phase (positive is tensile). It can stretch and shear out of that plane. The other phases are clamped to that plane, each in the lowest of the orientations that fit it best. One that wasn't found may last in an orientation that fits less well. Values in r²SCAN, PBEsol and LDA are each relaxed again in that functional, on its own lattice. Gaps are between the last filled and the first empty level on four k-points that include Γ, after a search for lower electronic states, and HSE06's are on the r²SCAN+rVV10 structures. Optical permittivities and Born charges are by perturbation theory, on k-points that our DFT code refines. The ions' harmonic response, the stiffness and the Berry phases are by finite differences on the k-point (¼, ¼, ¼).", "definitions": "Permittivities are relative and at fixed strain, stiffnesses are at fixed field, and piezoelectric constants are the proper ones. All are those of one domain, with no part from moving walls, hopping defects or a change of phase. Axes 1, 2 and 3 are x, y and z, which lie along or near each cell's a, b and c. In the polar phase a is the long axis, and c points along the polarisation as counted from the fluorite structure. The tetragonal phase has a cell like the fluorite's, and its fourfold axis is that of its largest shift, which is usually a. d33f is along the normal of the film, with the plane across it clamped. A mean is a third of the trace. Stiffnesses are the slopes of the stress in the strained state, and C13 is that of σ3. The effective polar frequency is that at which one vibration with all the Born charges' strength would give the ions' part of the permittivity. The shifts are means along axis 3, for a field or a strain along it, and linearity is tested only there. Coordinations are Hoppe's effective ones.", "known_errors": ["Mean errors of r²SCAN+rVV10 against measurements at room temperature, with marks that were set beforehand: monoclinic and polar fluorites' static permittivity, 17% on 4 values (mark 25%); bulk yttria-stabilised zirconia's static permittivity, 21% on 4 values (mark 20%) and 44% on 1 change with doping, which misses; doped tetragonal and cubic films' static permittivity, 41% on 6 values (mark 25%), which misses; yttria-stabilised zirconia's optical permittivity, 9% on 1 value (mark 10%).", "For HfO2 and its alloys alone, the sizes were off by these amounts: static permittivity −31 to +145% (8 values).", "For ZrO2 and its alloys alone, the sizes were off by these amounts: static permittivity −11 to +27% (6 values); optical permittivity +9% (1 value).", "Laboratories differ by up to about half on these permittivities. Stiffnesses, piezoelectric constants, strained films and uncompensated vacancies weren't checked against measurements.", "Against denser k-meshes, in one or two doped cells, the semilocal permittivities, stiffnesses and e33 moved by 0.2% at most, and the shears' e by under 2%, but the one k-point splits tetragonal HfO2's two equal principal values by up to 6%.", "In 16 polar cells VASP, along our DFT code's patterns of shifts, differed on average by 2.9% in the ions' part of ε33, 3.7% in e33 and 0.6% in C33.", "In 3 doped hafnias, the standard deviation between two or three quasi-random arrangements was 0 to 2% in the monoclinic phase's mean static permittivity, 1 to 5% in the polar one's, 18 to 39% in the tetragonal one's and 7 to 43% in e33.", "In 5 doped zirconias, the standard deviation between two or three quasi-random arrangements was 0 to 1% in the monoclinic phase's mean static permittivity, 1 to 10% in the polar one's, 2 to 7% in the tetragonal one's and 3 to 32% in e33."], "doubts": ["Some of these results are doubtful; see the notes after them."], "phases": {"polar orthorhombic (Pca2₁)": {"mean_static_permittivity": {"r²SCAN+rVV10": 28.2, "r²SCAN": 29.0, "PBEsol": 29.5, "LDA": 28.3}, "static_permittivity_normal_to_the_film": {"r²SCAN+rVV10": 28.1, "r²SCAN": 28.5, "PBEsol": 29.1, "LDA": 29.6}, "static_permittivity_11_22_33": {"r²SCAN+rVV10": [22.5, 29.5, 32.5], "r²SCAN": [22.8, 30.9, 33.4], "PBEsol": [23.9, 31.6, 33.1], "LDA": [22.9, 29.6, 32.5]}, "mean_optical_permittivity": {"r²SCAN+rVV10": 4.97, "r²SCAN": 4.95, "PBEsol": 5.43, "LDA": 5.41}, "e33_C_per_m2": {"r²SCAN+rVV10": -1.26, "r²SCAN": -1.19, "PBEsol": -1.18, "LDA": -1.18}, "e31_C_per_m2": {"r²SCAN+rVV10": -1.8, "r²SCAN": -2.34, "PBEsol": -1.71, "LDA": -0.55}, "e32_C_per_m2": {"r²SCAN+rVV10": -2.01, "r²SCAN": -2.04, "PBEsol": -1.86, "LDA": -1.74}, "e15_C_per_m2": {"r²SCAN+rVV10": -0.28, "r²SCAN": -0.38, "PBEsol": -0.29, "LDA": -0.05}, "e24_C_per_m2": {"r²SCAN+rVV10": 0.8, "r²SCAN": 0.75, "PBEsol": 0.83, "LDA": 1.02}, "d33f_pm_per_V": {"r²SCAN+rVV10": 1.02, "r²SCAN": 0.41, "PBEsol": 1.06, "LDA": 4.5}, "C11_C22_C33_GPa": {"r²SCAN+rVV10": [286, 361, 365], "r²SCAN": [256, 356, 362], "PBEsol": [280, 349, 352], "LDA": [311, 374, 374]}, "C23_C13_C12_GPa": {"r²SCAN+rVV10": [116, 84, 110], "r²SCAN": [113, 71, 95], "PBEsol": [114, 85, 109], "LDA": [126, 106, 136]}, "C44_C55_C66_GPa": {"r²SCAN+rVV10": [72, 60, 92], "r²SCAN": [71, 52, 87], "PBEsol": [68, 57, 88], "LDA": [68, 64, 94]}, "gap_eV": {"r²SCAN+rVV10": 3.9, "r²SCAN": 3.96, "PBEsol": 3.49, "LDA": 3.48, "HSE06": 5.02}, "lattice_constants_A": {"r²SCAN+rVV10": [5.317, 5.107, 5.132], "r²SCAN": [5.334, 5.118, 5.146], "PBEsol": [5.302, 5.097, 5.119], "LDA": [5.25, 5.063, 5.079]}, "what_explains_them_in_r²SCAN+rVV10": {"angles_deg": [91.5, 91.5, 91.3], "volume_per_cation_site_A3": 34.8, "density_g_per_cm3": 5.779, "by_element": {"Ca": {"coordination": 6.0, "bond_A": 2.318, "bader_charge_e": 1.58, "mean_born_charge_e": 2.53, "shift_against_O_pm_per_MV_per_cm": 1.27, "shift_against_O_pm_per_percent_of_strain": -1.89}, "Zr": {"coordination": 6.5, "bond_A": 2.15, "bader_charge_e": 2.69, "mean_born_charge_e": 5.34, "shift_against_O_pm_per_MV_per_cm": 1.2, "shift_against_O_pm_per_percent_of_strain": -0.98}, "O": {"coordination": 3.3, "bond_A": 2.153, "bader_charge_e": -1.35, "mean_born_charge_e": -2.67}}, "mean_stress_in_the_plane_GPa": 5.9, "anions'_mean_polar_shift_A": 0.25, "vacancies'_and_guest_anions'_sites": [{"what": "anion vacancy", "bonded_sites": ["Ca", "Zr", "Zr"], "nearest_dopant_A": 2.0}], "effective_polar_frequency_per_cm": 278, "ions'_part_of_the_permittivity_33": {"linear": 27.5, "between fields of ±1 MV/cm": 27.6}, "with_the_ions_clamped": {"e33_C_per_m2": 0.6, "C33_GPa": 403}, "ions'_part_of_e33_C_per_m2": {"linear": -1.85, "between strains of ±0.5%": -1.86}}}, "tetragonal (P4₂/nmc)": {"orientation": "It has its fourfold axis at about 55° to the film's normal.", "mean_static_permittivity": {"r²SCAN+rVV10": 41.6, "r²SCAN": 44.8, "PBEsol": 43.7, "LDA": 44.8}, "static_permittivity_normal_to_the_film": {"r²SCAN+rVV10": 29.8, "r²SCAN": 30.6, "PBEsol": 30.9, "LDA": 29.2}, "static_permittivity's_principal_values": {"r²SCAN+rVV10": [20.6, 37.4, 66.9], "r²SCAN": [21.2, 36.4, 76.9], "PBEsol": [22.3, 38.1, 70.8], "LDA": [21.7, 38.9, 73.8]}, "mean_optical_permittivity": {"r²SCAN+rVV10": 4.99, "r²SCAN": 4.96, "PBEsol": 5.44, "LDA": 5.45}, "gap_eV": {"r²SCAN+rVV10": 4.3, "r²SCAN": 4.31, "PBEsol": 3.86, "LDA": 3.85, "HSE06": 5.45}, "lattice_constants_A": {"r²SCAN+rVV10": [5.241, 5.126, 5.128], "r²SCAN": [5.258, 5.137, 5.14], "PBEsol": [5.221, 5.115, 5.116], "LDA": [5.168, 5.079, 5.079]}, "share_of_Hf_and_Zr_with_eight_bonds_of_those_that_vacancies_allow": {"r²SCAN+rVV10": 0.59, "r²SCAN": 0.52, "PBEsol": 0.52, "LDA": 0.66}, "what_explains_them_in_r²SCAN+rVV10": {"angles_deg": [91.3, 92.4, 92.0], "volume_per_cation_site_A3": 34.38, "density_g_per_cm3": 5.85, "by_element": {"Ca": {"coordination": 6.4, "bond_A": 2.328, "bader_charge_e": 1.59, "mean_born_charge_e": 2.53, "shift_against_O_pm_per_MV_per_cm": 0.69}, "Zr": {"coordination": 6.4, "bond_A": 2.147, "bader_charge_e": 2.69, "mean_born_charge_e": 5.37, "shift_against_O_pm_per_MV_per_cm": 1.86}, "O": {"coordination": 3.2, "bond_A": 2.151, "bader_charge_e": -1.35, "mean_born_charge_e": -2.68}}, "mean_stress_in_the_plane_GPa": 3.8, "anions'_mean_tetragonal_shift_along_a_b_c_A": [0.29, 0.01, 0.0], "vacancies'_and_guest_anions'_sites": [{"what": "anion vacancy", "bonded_sites": ["Ca", "Zr", "Zr", "Zr"], "nearest_dopant_A": 2.1}], "effective_polar_frequency_per_cm": 222, "ions'_part_of_the_permittivity_33": {"linear": 42.1, "between fields of ±1 MV/cm": 43.4}}}, "monoclinic (P2₁/c)": {"orientation": "It has its long axis (when stress-free) at about 55° to the film's normal, its twofold axis at about 55° to the film's normal and the normal within its obtuse angle.", "mean_static_permittivity": {"r²SCAN+rVV10": 21.0, "r²SCAN": 21.4, "PBEsol": 21.8, "LDA": 20.5}, "static_permittivity_normal_to_the_film": {"r²SCAN+rVV10": 22.0, "r²SCAN": 22.4, "PBEsol": 22.7, "LDA": 21.2}, "static_permittivity's_principal_values": {"r²SCAN+rVV10": [18.1, 22.1, 22.8], "r²SCAN": [18.0, 22.8, 23.3], "PBEsol": [18.3, 23.2, 23.9], "LDA": [17.6, 21.4, 22.4]}, "mean_optical_permittivity": {"r²SCAN+rVV10": 4.96, "r²SCAN": 4.93, "PBEsol": 5.4, "LDA": 5.39}, "gap_eV": {"r²SCAN+rVV10": 3.97, "r²SCAN": 4.08, "PBEsol": 3.58, "LDA": 3.5, "HSE06": 5.12}, "lattice_constants_A": {"r²SCAN+rVV10": [5.143, 5.347, 4.984], "r²SCAN": [5.163, 5.357, 4.996], "PBEsol": [5.13, 5.339, 4.969], "LDA": [5.081, 5.304, 4.933]}, "what_explains_them_in_r²SCAN+rVV10": {"angles_deg": [90.4, 95.3, 90.6], "volume_per_cation_site_A3": 34.12, "density_g_per_cm3": 5.895, "by_element": {"Ca": {"coordination": 5.9, "bond_A": 2.282, "bader_charge_e": 1.57, "mean_born_charge_e": 2.6, "shift_against_O_pm_per_MV_per_cm": 0.67}, "Zr": {"coordination": 6.6, "bond_A": 2.138, "bader_charge_e": 2.68, "mean_born_charge_e": 5.29, "shift_against_O_pm_per_MV_per_cm": 0.62}, "O": {"coordination": 3.4, "bond_A": 2.137, "bader_charge_e": -1.34, "mean_born_charge_e": -2.64}}, "mean_stress_in_the_plane_GPa": -1.7, "vacancies'_and_guest_anions'_sites": [{"what": "anion vacancy", "bonded_sites": ["Ca", "Zr", "Zr"], "nearest_dopant_A": 2.1}], "effective_polar_frequency_per_cm": 337, "ions'_part_of_the_permittivity_33": {"linear": 17.2, "between fields of ±1 MV/cm": 17.2}}}}, "changes": {"from": "ZrO2 with Ca on 3.12% of the cation sites and compensating vacancies on 1.56% of the O sites, as a (111) film at 0% biaxial strain", "the polar phase's static permittivity normal to the film": {"r²SCAN+rVV10": 2.5, "r²SCAN": 2.1, "PBEsol": 2.2, "LDA": 4.4, "methods_agree_on_the_sign": "yes"}, "the polar phase's e33, in C/m²": {"r²SCAN+rVV10": 0.23, "r²SCAN": 0.1, "PBEsol": 0.2, "LDA": 0.44, "methods_agree_on_the_sign": "yes"}, "the polar phase's d33 with its plane clamped, in pm/V": {"r²SCAN+rVV10": 3.36, "r²SCAN": 2.98, "PBEsol": 3.24, "LDA": 6.26, "methods_agree_on_the_sign": "yes"}, "the tetragonal phase's static permittivity normal to the film, with its fourfold axis at about 55° to the film's normal": {"r²SCAN+rVV10": -15.8, "r²SCAN": -21.5, "PBEsol": -17.2, "LDA": -8.8, "methods_agree_on_the_sign": "yes"}}, "r²SCAN+rVV10_structure_of_the_polar_phase": {"cell_A": [[10.632, -0.12, -0.146], [-0.125, 10.212, -0.146], [-0.125, -0.12, 10.263]], "fractional_positions": {"Ca": "0.9898 0.9916 0.9965", "Zr": "0.9834 0.9890 0.5033; 0.0136 0.7591 0.7515; 0.0126 0.7579 0.2467; 0.9841 0.4887 0.9957; 0.9822 0.4945 0.5038; 0.0134 0.2582 0.7457; 0.0025 0.2656 0.2635; 0.7673 0.9933 0.7520; 0.7684 0.9937 0.2512; 0.7387 0.7616 0.0018; 0.7345 0.7589 0.5015; 0.7636 0.4938 0.7514; 0.7653 0.4980 0.2484; 0.7358 0.2563 0.0022; 0.7326 0.2547 0.5012; 0.4858 0.9877 0.0009; 0.4831 0.9885 0.5016; 0.5155 0.7566 0.7484; 0.5137 0.7576 0.2498; 0.4898 0.4939 0.9989; 0.4831 0.4898 0.4979; 0.5149 0.2567 0.7477; 0.5141 0.2562 0.2490; 0.2636 0.9885 0.7549; 0.2630 0.9917 0.2540; 0.2360 0.7567 0.0007; 0.2333 0.7569 0.5003; 0.2655 0.4967 0.7467; 0.2633 0.4921 0.2455; 0.2528 0.2609 0.9888; 0.2352 0.2548 0.4985", "O": "0.8600 0.8542 0.8702; 0.8857 0.8584 0.6254; 0.8600 0.8610 0.3781; 0.8791 0.8517 0.1316; 0.9327 0.5919 0.8257; 0.8175 0.5945 0.5755; 0.9306 0.5959 0.3290; 0.8179 0.5928 0.0720; 0.8600 0.3578 0.8751; 0.8854 0.3600 0.6246; 0.8593 0.3592 0.3748; 0.8911 0.3657 0.1275; 0.9256 0.1010 0.8126; 0.8152 0.0916 0.5705; 0.9321 0.0953 0.3313; 0.8296 0.1121 0.0915; 0.6123 0.8927 0.8762; 0.6348 0.8917 0.6249; 0.6103 0.8919 0.3761; 0.6358 0.8969 0.1241; 0.6801 0.6561 0.8229; 0.5681 0.6567 0.5722; 0.6800 0.6583 0.3229; 0.5700 0.6596 0.0755; 0.6125 0.3928 0.8737; 0.6355 0.3911 0.6241; 0.6101 0.3922 0.3746; 0.6393 0.3916 0.1239; 0.6766 0.1545 0.8277; 0.5684 0.1556 0.5761; 0.6783 0.1567 0.3246; 0.5667 0.1566 0.0750; 0.3653 0.8567 0.8755; 0.3847 0.8597 0.6270; 0.3607 0.8571 0.3758; 0.3881 0.8600 0.1256; 0.4330 0.5954 0.8259; 0.3192 0.5949 0.5747; 0.4296 0.5921 0.3222; 0.3173 0.5878 0.0721; 0.3660 0.3614 0.8675; 0.3871 0.3578 0.6203; 0.3568 0.3586 0.3693; 0.3931 0.3605 0.1203; 0.4247 0.0997 0.8333; 0.3168 0.0940 0.5770; 0.4288 0.0956 0.3287; 0.3040 0.0935 0.0772; 0.1234 0.8826 0.8710; 0.1342 0.8936 0.6238; 0.1105 0.8899 0.3767; 0.1414 0.8815 0.1304; 0.1800 0.6514 0.8257; 0.0700 0.6575 0.5774; 0.1819 0.6527 0.3259; 0.0742 0.6450 0.0810; 0.1161 0.3905 0.8756; 0.1375 0.3921 0.6225; 0.1083 0.3955 0.3755; 0.1355 0.3508 0.1232; 0.1722 0.1492 0.8352; 0.0693 0.1592 0.5727; 0.1726 0.1549 0.3190"}}, "notes_on_the_results": {"doubts": ["In every method the tetragonal cell has distorted with the cell's own period, and only 52 to 66% of the Hf and Zr that could have eight bonds keep them. That can halve its permittivity."]}, "run_times": ["one phase's search with PET-MAD, and its r²SCAN+rVV10 relaxations in our DFT code, 6 runs (95 atoms): 560 to 1,906 s each on 4 vCPUs (AMD EPYC).", "one phase's r²SCAN+rVV10 relaxations in our DFT code as a clamped film, with starts and steps from PET-MAD, 3 runs (95 atoms): 138 to 517 s each on 8 vCPUs (AMD EPYC).", "r²SCAN+rVV10 relaxations and responses to fields and strains, for 3 phases, in our DFT code (95 atoms): 2,693 s on 16 vCPUs (AMD EPYC).", "the phases relaxed again in r²SCAN, in our DFT code, with steps from PET-MAD (95 atoms): 213 s on 8 vCPUs (AMD EPYC).", "r²SCAN relaxations and responses to fields and strains, for 3 phases, in our DFT code (95 atoms): 1,746 s on 16 vCPUs (AMD EPYC).", "the phases relaxed again in PBEsol, in our DFT code, with steps from PET-MAD (95 atoms): 149 s on 8 vCPUs (AMD EPYC).", "PBEsol relaxations and responses to fields and strains, for 3 phases, in our DFT code (95 atoms): 1,078 s on 16 vCPUs (AMD EPYC).", "the phases relaxed again in LDA, in our DFT code, with steps from PET-MAD (95 atoms): 221 s on 8 vCPUs (AMD EPYC).", "LDA relaxations and responses to fields and strains, for 3 phases, in our DFT code (95 atoms): 1,079 s on 16 vCPUs (AMD EPYC).", "HSE06 single points in our DFT code, with a search for lower electronic states (95 atoms): 25 s on one H200."]}